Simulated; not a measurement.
{"formula": "Cr3Al", "space_group": "Fm-3m", "property": "magnetocrystalline anisotropy and orbital moments", "method": {"name": "r²SCAN with spin–orbit coupling, by second variation with a local stand-in for r²SCAN's exchange–correlation kernel in the spins' response", "program": "dft", "known_error": "Our tests hardly cover such a crystal, and so don't give its error."}, "notes": ["The crystal and its order are cubic, so to second order in the coupling no direction is favoured. The fourth-order constant that is left isn't calculated.", "Orbital moments are means over a site's atoms, within atomic spheres, in second variation, and positive where parallel to the atom's spin.", "The finest k-mesh has 343 points, with 43 empty bands and a smearing of 0.05 eV.", "The remaining notes are on the crystal's structure and ground state.", "r²SCAN puts the magnetic metals Cr, Fe and Co too low in energy beside many of their compounds, so one that has been made can seem unstable, most of all where that element is among its competing phases.", "r²SCAN can choose the wrong magnetic order, or give one to a crystal that really has none."], "caution": "Some of these results are doubtful; see the notes after them.", "structure": {"cell": {"a": 6.003}, "sites": [["Cr", "4a", 0, 0, 0], ["Cr", "8c", 0.25, 0.25, 0.25], ["Al", "4b", 0.5, 0.5, 0.5]], "relaxed_in": "r²SCAN", "starting_structure": "a calculated one from the Open Quantum Materials Database"}, "values": {"anisotropy_constant_MJ_per_m3": null, "spin_magnetisation_T": 0.65, "orbital_moments_μB": {"spins along a": {"Cr1": -0.014, "Cr2": -0.011}}}, "ground_state": {"method": "r²SCAN", "program": "dft", "energy_above_hull_meV_per_atom": 23, "magnetic_order": "ferrimagnetic"}, "notes_on_the_results": {"notes": ["In the calculated order, spins are opposed in all of the Cr1–Cr2 pairs at 2.60 Å and in none of the Cr2–Cr2 pairs at 3.00 Å. An element's sites are numbered as they come in the structure. The real crystal's pattern can be another.", "These values may be far off, even in sign, since it is an insulator whose Cr has three d electrons, but doesn't lie in an octahedron of anions.", "Spin–orbit coupling is added to the collinear state by second variation. In r²SCAN the spin moments within atomic spheres are Cr1 −2.58, Cr2 2.69 μB. Without spin–orbit coupling, and on a rough k-mesh, the gap is about 0.3 eV.", "The remaining notes are on the crystal's structure and ground state.", "Calculated moments can open a gap as narrow as this crystal's in one that is really a metal, as r²SCAN's do in TaSe₂, though a real gap may also be wider."]}, "run_times": {"this_property": ["r²SCAN single point with force-theorem magnetic anisotropy (4 atoms, 7×7×7 k-mesh, spin-polarised): 15 s on 4 vCPUs (Intel Xeon)."]}}